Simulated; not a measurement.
{"formula": "HoAu3", "space_group": "Pmmn", "property": "relaxed structure and ground state", "method": {"name": "BLYP", "program": "our DFT code", "in_general": "The crystal is relaxed with density functional theory in our DFT code, a plane-wave PAW code, using BLYP, a GGA functional, with spin. DFT starts from a learned potential's guess (PET-MAD or PET-OMat) where that lies near the starting structure, and from the starting structure too where the guess goes far. A few collinear magnetic orders are tried wherever a moment survives, and the relaxation keeps the starting symmetry unless such an order lowers it. All this is at 0 K, for perfectly ordered crystals, without zero-point energy, spin–orbit coupling, a Hubbard U or long-range dispersion forces.", "caveats": ["Holding 4f in the core can leave false steps in formation energy against La and Lu, which keep it in the valence. We haven't measured them in BLYP. A frozen 4f shell overstates the lanthanides' contraction. In our r²SCAN tests against measured cells, insulators' volumes were typically 2% too large with Pr or Nd and 1 to 2% too small with Dy to Tm, against 0.5% too large with Y, La or Lu.", "Our PAW files hold the 4f electrons of Ho in the core, as those of a trivalent ion, so its 4f moments and levels are left out unless a method treats that shell by name."]}, "notes": ["Ho is calculated as trivalent, with its 4f electrons held in the core, so their moment and levels are left out. Its PAW file is pslibrary's, regenerated by Quantum ESPRESSO 7.5's atomic code with an added f projector that was set by agreement with VASP.", "Holding 4f in the core can leave false steps in formation energy against La and Lu, which keep it in the valence. We haven't measured them in BLYP. A frozen 4f shell overstates the lanthanides' contraction. In our r²SCAN tests against measured cells, insulators' volumes were typically 2% too large with Pr or Nd and 1 to 2% too small with Dy to Tm, against 0.5% too large with Y, La or Lu."], "values": {"volume_Å3_per_atom": 21.58, "density_g_per_cm3": 14.54, "formation_energy_eV_per_atom": -0.801, "band_gap_eV": 0.0, "magnetic_order_without_4f_moments": "none"}, "structure": {"origin_choice": 2, "cell": {"a": 5.129, "b": 6.511, "c": 5.168}, "sites": [["Ho", "2a", 0.25, 0.25, 0.1602], ["Au", "2b", 0.25, 0.75, 0.1623], ["Au", "4e", 0.25, -0.0076, 0.6655]], "relaxed_in": "BLYP", "starting_structure": "a measured one from the Crystallography Open Database", "before_relaxation": {"space_group": "Pmmn", "origin_choice": 2, "cell": {"a": 4.966, "b": 6.06, "c": 5.086}, "sites": [["Ho", "2a", 0.25, 0.25, 0.155], ["Au", "2b", 0.25, 0.75, 0.155], ["Au", "4e", 0.25, 0, 0.655]]}}, "measured": ["Measured at an unlisted temperature: a = 4.966 Å, b = 6.060 Å and c = 5.086 Å (McMasters et al., Journal of the Less Common Metals, 1971; COD 1510499). The relaxed volume is 12.8% larger. In the measured cell, the relaxed fractional coordinates put every atom within 0.08 Å of its measured place."], "notes_on_the_results": {"notes": ["Relaxed HoAu₃: space group Pmmn, 8 atoms in the primitive cell, 21.58 Å³ per atom, 14.54 g/cm³", "Neighbours: Ho has 12 Au at 3.06 to 3.26 Å [anticuboctahedron]. Au1 has 8 Au (2 at 3.01, 2 at 3.04 and 4 at 3.19 Å) and 4 Ho (2 at 3.06 and 2 at 3.26 Å) [anticuboctahedron]. Au2 has 8 Au at 3.01 to 3.35 Å and 4 Ho (1 at 3.06, 1 at 3.10 and 2 at 3.14 Å) [anticuboctahedron].", "Formation energy: −0.801 eV per atom, from hcp Ho (space group P6_3/mmc) and fcc Au (space group Fm-3m).", "Magnetism: no moments. No lower state came from starting with parallel spins. Ho's 4f moment is left out, since its 4f electrons are held in the core.", "Band gap (BLYP): none, so it is a metal. The density of states at the Fermi level, averaged over about 0.1 eV, is 0.37 per eV per atom."]}, "run_times": {"this_calculation": ["Our DFT code, BLYP single point, 5 runs (8 atoms): from 6 s (200 k-points, light settings) to 19 s (200 k-points, spin-polarised, light settings) on 4 vCPUs (AMD EPYC), summing to 60 s.", "Our DFT code, BLYP relaxation (8 atoms, 240 k-points, 7 steps): 57 s on 4 vCPUs (AMD EPYC).", "Our DFT code, BLYP single point with band energies (8 atoms, 240 k-points, bands at 230 k-points): 26 s on 4 vCPUs (AMD EPYC).", "Together these used 9.5 vCPU-minutes."]}}